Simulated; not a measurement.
{"formula": "CuIn5Te8", "space_group": "P-42m", "property": "lattice thermal conductivity", "of": {"temperature_K": 300}, "method": {"name": "the phonons' Boltzmann equation with three-phonon, four-phonon and isotope scattering, and wave-like tunnelling between branches, on forces from r²SCAN+rVV10", "program": "The DFT code, phono3py 4.13 and FourPhonon 1.3, with our own scripts for the force constants", "known_error": "In our test of r²SCAN near 300 K on 44 crystals that are bonded in three dimensions, it lay typically 13% above single crystals' measured values and 50% above polycrystals', and one in ten was off by a factor of 2."}, "notes": ["The crystal is taken as perfectly ordered, and any mixing of its elements on one kind of site, as in a solid solution, would usually lower the conductivity, and greatly if their masses differ widely.", "The conductivity is a mean over directions, for the perfect lattice as it is at 0 K, whether or not that survives to this temperature.", "The force constants were fitted to the forces in 100 randomly displaced supercells, with Born charges found by perturbation theory with r²SCAN.", "The strongest bonds set the cubic forces' share, which says little of a loosely held atom.", "The carriers' medians are weighted by the heat that each mode carries, and that of the free path needn't be the product of the other two. These medians follow whichever modes still carry the heat, so more scattering can raise them.", "Branches are counted from the lowest at each wavevector.", "The phonons' mesh has 605 wavevectors, and a listed mode's share of the heat is that of all its equivalent wavevectors together. The modes nearest Γ also stand for the longer waves that the mesh misses, so their shares, and those of the lowest frequencies, depend on the mesh.", "Tunnelling between branches is in the conductivity, and is left out of the shares of the heat and of the medians.", "An element's sites are numbered in the order in which the structure lists them.", "Wavevectors q are in the reciprocal axes of the conventional cell.", "The values leave out spin–orbit coupling.", "The remaining notes are on the crystal's structure and ground state.", "r²SCAN+rVV10 puts Cu's and Ag's filled d levels too high, so such a compound's gap is typically 0.6 to 1.1 eV too narrow, and can close.", "With spin–orbit coupling a gap in r²SCAN+rVV10 is usually too narrow, so it needn't be nearer the real one than the gap without."], "values": {"conductivity_W_per_m_K": 2.3, "conductivity_by_axis_W_per_m_K": {"a": 2.4, "b": 2.4, "c": 2.1}, "isotopically_pure_conductivity_W_per_m_K": 2.4, "conductivity_in_100_nm_grains_W_per_m_K": 1.4, "conductivity_by_axis_within_one_100_nm_grain_W_per_m_K": {"a": 1.6, "b": 1.6, "c": 1.2}, "frequency_below_which_heat_is_carried_in_100_nm_grains_cm-1": {"50%": 32, "90%": 57}, "percent_of_heat_by_the_lowest_three_branches_in_100_nm_grains": 52, "lattice_thermal_diffusivity_mm2_per_s": 2.0, "isochoric_heat_capacity_MJ_per_m3_K": 1.18, "heat_carriers": {"median_free_path_nm": 49, "median_speed_km_per_s": 1.4, "median_lifetime_ps": 31, "percent_of_heat_capacity_that_carries_half_the_heat": 1.2}, "frequency_below_which_heat_is_carried_cm-1": {"50%": 26, "90%": 53}, "percent_of_heat_by_frequency_cm-1": {"0 to 10": 12, "10 to 20": 24, "20 to 30": 25, "30 to 40": 18, "40 to 50": 10, "50 to 60": 7, "60 to 70": 2, "over 70": 4}, "percent_of_heat_by_branch": {"1": 26, "2": 20, "3": 20, "4": 7, "5": 5, "6": 3, "7 to 42": 19}, "modes_that_carry_the_most_heat": [{"branch": 3, "at": "q = (1/11, 0, 0)", "equivalent_wavevectors": 4, "frequency_cm-1": 13, "speed_km_per_s": 2.7, "lifetime_ps": 120, "percent_of_heat": 3.8}, {"branch": 3, "at": "q = (1/11, 0, 1/5)", "equivalent_wavevectors": 8, "frequency_cm-1": 22, "speed_km_per_s": 2.8, "lifetime_ps": 49, "percent_of_heat": 3.2}, {"branch": 1, "at": "q = (1/11, 0, 0)", "equivalent_wavevectors": 4, "frequency_cm-1": 9, "speed_km_per_s": 1.9, "lifetime_ps": 170, "percent_of_heat": 2.8}, {"branch": 1, "at": "q = (1/11, 0, 1/5)", "equivalent_wavevectors": 8, "frequency_cm-1": 9, "speed_km_per_s": 1.3, "lifetime_ps": 200, "percent_of_heat": 2.7}, {"branch": 2, "at": "q = (1/11, 0, 0)", "equivalent_wavevectors": 4, "frequency_cm-1": 10, "speed_km_per_s": 1.9, "lifetime_ps": 150, "percent_of_heat": 2.4}, {"branch": 3, "at": "q = (0, 0, 1/5)", "equivalent_wavevectors": 2, "frequency_cm-1": 15, "speed_km_per_s": 2.7, "lifetime_ps": 110, "percent_of_heat": 2.1}, {"branch": 2, "at": "q = (1/11, 0, 1/5)", "equivalent_wavevectors": 8, "frequency_cm-1": 15, "speed_km_per_s": 1.9, "lifetime_ps": 64, "percent_of_heat": 2.0}, {"branch": 3, "at": "q = (1/11, 1/11, 0)", "equivalent_wavevectors": 4, "frequency_cm-1": 21, "speed_km_per_s": 2.8, "lifetime_ps": 59, "percent_of_heat": 1.8}], "heat_capacity_weighted_anharmonic_linewidth_percent_of_frequency": 1.8, "cubic_forces_at_classical_thermal_displacements_percent_of_harmonic": 21, "four_phonon_percent_of_heat_carrying_phonons_scattering": 13, "tunnelling_percent_of_conductivity": 4}, "structure": {"cell": {"a": 6.21, "c": 12.395}, "sites": [["Cu", "1a", 0, 0, 0], ["In", "1b", 0.5, 0.5, 0.5], ["In", "4m", 0, 0.5, 0.2382], ["Te", "4n", 0.2244, 0.2244, 0.3845], ["Te", "4n", 0.258, 0.258, 0.8984]], "relaxed_in": "r²SCAN+rVV10", "starting_structure": "a guess, made by putting other elements into another crystal's structure, and relaxing or resizing it with learned potentials"}, "ground_state": {"method": "r²SCAN+rVV10", "program": "dft", "energy_above_hull_meV_per_atom": 7, "magnetic_order": "none"}, "notes_on_the_results": {"notes": ["The conductivity would be 16% higher without four-phonon scattering, and 2% lower in the relaxation-time approximation.", "Our own correction for the longest sound waves, which phono3py's mesh samples poorly, gives 11% of the conductivity.", "The grains' walls are taken to scatter every phonon. The conductivity in grains includes 0.09 W/(m K) of tunnelling, which was calculated again with the walls' scattering added to the modes' widths. The values by axis within one grain include tunnelling.", "Tunnelling isn't calculated again for the mean values without four-phonon scattering and with one isotope of each element, but is held at 0.09 W/(m K).", "By the fitted force constants, the lowest optical mode at Γ is 34 cm⁻¹, moving the atoms mostly perpendicular to c, with 56% of its kinetic energy on Te (35% on Te2 and 22% on Te1), 33% on In (30% on In2) and 11% on Cu; and the lowest mode of the waves that double the cell, at Z, is 23 cm⁻¹, moving the atoms mostly perpendicular to c, with 58% of its kinetic energy on Te (38% on Te1 and 19% on Te2) and 41% on In (27% on In2 and 14% on In1). Under 40 cm⁻¹ the fit can be off by tens of cm⁻¹, and can hide a weak instability. A mode can be low because its atoms are heavy, so these shares needn't show which atom is held most loosely.", "A separate calculation of its harmonic spectrum, by frozen waves, found no imaginary mode at its own wavevectors.", "The remaining notes are on the crystal's structure and ground state.", "The crystal lies 7 meV per atom above another structure of this formula, one from the Materials Project in space group C2."]}, "run_times": {"this_property": ["Drawing of randomly displaced supercells: 1 s on 4 vCPUs (Intel Xeon).", "r²SCAN+rVV10 single point, 104 runs: from 16 s (56 atoms, 3 k-points) to 1.7 min (70 atoms, 2×2×2 k-mesh) on 16 vCPUs (Intel Xeon), summing to 70 min.", "r²SCAN DFPT permittivity and Born charges with their ground state (14 atoms, 72 k-points, further k-points of its own for the field's response): 3.2 min on 16 vCPUs (Intel Xeon).", "phono3py and FourPhonon, phonon Boltzmann transport with three-phonon scattering and randomly sampled four-phonon processes, after a fit of force constants to given forces (14 atoms, 605 three-phonon q-points): 3.3 min on 16 vCPUs (AMD EPYC).", "Together these used 20 vCPU-hours."]}}